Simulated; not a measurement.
{"formula": "CaLa9Sn2", "space_group": "P4/mmm", "property": "a calculation that gave no result", "of": {"calculation": "a Mössbauer calculation", "settings": {"element": "Sn"}}, "method": {"name": "a Mössbauer calculation, for the crystal as relaxed in r²SCAN", "program": "dft"}, "notes": ["The remaining notes are on the crystal's structure and ground state.", "r²SCAN can give a metal moments that are too large, or that the real one lacks, and can choose the wrong order."], "structure": {"cell": {"a": 5.113, "c": 15.798}, "sites": [["Ca", "1a", 0, 0, 0], ["La", "1c", 0.5, 0.5, 0], ["La", "2e", 0, 0.5, 0.5], ["La", "2h", 0.5, 0.5, 0.3396], ["La", "4i", 0, 0.5, 0.1854], ["Sn", "2g", 0, 0, 0.3414]], "relaxed_in": "r²SCAN", "starting_structure": "a calculated one from the Alexandria database"}, "ground_state": {"method": "r²SCAN", "program": "dft", "energy_above_hull_meV_per_atom": 52, "magnetic_order": "antiferromagnetic"}, "notes_on_the_results": {"notes": ["The electrons settled in another state when they were calculated again."]}, "run_times": {"this_calculation": ["r²SCAN single point with electric field gradients, 2 runs (24 atoms, 242 k-points, spin-polarised): 3.3 to 4.9 min each on 16 vCPUs (AMD EPYC)."]}}